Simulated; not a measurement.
{"formula": "NiSi", "space_group": "Pnma", "property": "relaxed structure and ground state", "method": {"name": "vdW-DF2", "program": "VASP 6.6.1", "in_general": "The crystal is relaxed with density functional theory in VASP, a plane-wave PAW code, using vdW-DF2, a nonlocal van der Waals functional, with spin. DFT starts from a learned potential's guess (PET-MAD or PET-OMat) where that lies near the starting structure, and from the starting structure too where the guess goes far. A few collinear magnetic orders are tried wherever a moment survives, and the relaxation keeps the starting symmetry unless such an order lowers it. All this is at 0 K, for perfectly ordered crystals, without zero-point energy, spin–orbit coupling or a Hubbard U. VASP gives the energies, forces and stresses, and our own optimiser moves the atoms and the cell, with the stress corrected for the finite cutoff."}, "values": {"volume_Å3_per_atom": 13.28, "density_g_per_cm3": 5.43, "formation_energy_eV_per_atom": -0.225, "band_gap_eV": 0.0, "magnetic_order": "none"}, "structure": {"cell": {"a": 5.317, "b": 3.416, "c": 5.848}, "sites": [["Ni", "4c", 0.0032, 0.25, 0.1946], ["Si", "4c", 0.1847, 0.25, 0.5785]], "relaxed_in": "vdW-DF2", "starting_structure": "a measured one from the Crystallography Open Database", "before_relaxation": {"space_group": "Pnma", "cell": {"a": 5.173, "b": 3.338, "c": 5.605}, "sites": [["Ni", "4c", 0.0078, 0.25, 0.1875], ["Si", "4c", 0.1787, 0.25, 0.5825]]}}, "measured": ["Measured at an unlisted temperature: a = 5.173 Å, b = 3.338 Å and c = 5.605 Å (Lord et al., Journal of Applied Crystallography, 2015; COD 2300558). The relaxed volume is 9.8% larger. In the measured cell, the relaxed fractional coordinates put every atom within 0.05 Å of its measured place."], "notes_on_the_results": {"notes": ["Relaxed NiSi: space group Pnma, 8 atoms in the primitive cell, 13.28 Å³ per atom, 5.43 g/cm³", "Neighbours: Ni has 6 Si at 2.33 to 2.48 Å and 4 Ni (2 at 2.74 and 2 at 2.85 Å). Si has 6 Ni at 2.33 to 2.48 Å and 2 Si at 2.76 Å.", "Formation energy: −0.225 eV per atom, from ferromagnetic fcc Ni (space group Fm-3m) and Si (space group Fd-3m).", "Magnetism: no moments. No lower state came from starting with parallel spins.", "Band gap (vdW-DF2): none, so it is a metal. The density of states at the Fermi level, averaged over about 0.1 eV, is 0.31 per eV per atom."]}, "run_times": {"this_calculation": ["VASP, vdW-DF2 single point, 5 runs (8 atoms): from 43 s (224 k-points, light settings) to 93 s (432 k-points) on 16 vCPUs, summing to 5.7 min.", "The learned potential PET-OMat, finite-difference Hessian to precondition DFT's relaxation, 2 runs (8 atoms): 9 to 12 s each on 4 vCPUs (AMD EPYC).", "VASP, vdW-DF2 relaxation, 2 runs (8 atoms, 6 steps): 4.2 min (180 k-points) and 8.1 min (432 k-points) on 16 vCPUs (AMD EPYC).", "VASP, vdW-DF2 single point with band energies (8 atoms, 400 k-points, bands at 204 k-points): 2.0 min on 16 vCPUs (Intel Xeon).", "Together these used 5.4 vCPU-hours."]}}